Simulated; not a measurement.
{"formula": "Ca4GeSi", "space_group": "R-3m", "property": "lattice thermal conductivity", "of": {"temperature_K": 600}, "method": {"name": "the phonons' Boltzmann equation with three-phonon, four-phonon and isotope scattering, and wave-like tunnelling between branches, on forces from r²SCAN", "program": "The DFT code, phono3py 4.13 and FourPhonon 1.3, with our own scripts for the force constants", "known_error": "In our test of r²SCAN near 300 K on 7 crystals with such strongly damped phonons, it was typically a factor of 1.4 from the measured value, and mostly too low."}, "notes": ["Ge and Si are ordered here on sites with like surroundings, over which a real sample may mix them at random. The conductivity is the ordered model's. Scattering by disorder is left out, so the disordered alloy's may be several times lower, above all where it mixes unlike masses.", "The conductivity is a mean over directions, for the perfect lattice as it is at 0 K, whether or not that survives to this temperature.", "The force constants were fitted to the forces in 124 randomly displaced supercells, with Born charges found by perturbation theory with r²SCAN.", "The strongest bonds set the cubic forces' share, which says little of a loosely held atom.", "The carriers' medians are weighted by the heat that each mode carries, and that of the free path needn't be the product of the other two. These medians follow whichever modes still carry the heat, so more scattering can raise them.", "Branches are counted from the lowest at each wavevector.", "The phonons' mesh has 2,025 wavevectors, and a listed mode's share of the heat is that of all its equivalent wavevectors together. The modes nearest Γ also stand for the longer waves that the mesh misses, so their shares, and those of the lowest frequencies, depend on the mesh.", "Tunnelling between branches is in the conductivity, and is left out of the shares of the heat and of the medians.", "An element's sites are numbered in the order in which the structure lists them.", "Wavevectors q are in the reciprocal axes of the conventional cell."], "caution": "Some of these results are doubtful; see the notes after them.", "values": {"conductivity_W_per_m_K": 2.6, "conductivity_by_axis_W_per_m_K": {"a": 2.6, "b": 2.6, "c": 2.7}, "isotopically_pure_conductivity_W_per_m_K": 2.6, "conductivity_in_100_nm_grains_W_per_m_K": 2.2, "frequency_below_which_heat_is_carried_in_100_nm_grains_cm-1": {"50%": 84, "90%": 170}, "percent_of_heat_by_the_lowest_three_branches_in_100_nm_grains": 58, "lattice_thermal_diffusivity_mm2_per_s": 2.0, "isochoric_heat_capacity_MJ_per_m3_K": 1.33, "heat_carriers": {"median_free_path_nm": 10, "median_speed_km_per_s": 3.1, "median_lifetime_ps": 3.3, "percent_of_heat_capacity_that_carries_half_the_heat": 2.2}, "frequency_below_which_heat_is_carried_cm-1": {"50%": 71, "90%": 164}, "percent_of_heat_by_frequency_cm-1": {"0 to 20": 8, "20 to 40": 16, "40 to 60": 17, "60 to 80": 14, "80 to 100": 10, "100 to 120": 9, "120 to 140": 6, "140 to 160": 7, "160 to 180": 7, "over 180": 5}, "percent_of_heat_by_branch": {"1": 17, "2": 27, "3": 21, "4": 5, "5": 6, "6": 4, "7 to 18": 20}, "modes_that_carry_the_most_heat": [{"branch": 3, "at": "q = (1/15, 0, 0)", "equivalent_wavevectors": 6, "frequency_cm-1": 28, "speed_km_per_s": 5.6, "lifetime_ps": 20, "percent_of_heat": 3.3}, {"branch": 2, "at": "q = (1/15, 0, 0)", "equivalent_wavevectors": 6, "frequency_cm-1": 18, "speed_km_per_s": 3.7, "lifetime_ps": 36, "percent_of_heat": 2.7}, {"branch": 3, "at": "q = (1/15, 0, 1/3)", "equivalent_wavevectors": 6, "frequency_cm-1": 40, "speed_km_per_s": 5.8, "lifetime_ps": 17, "percent_of_heat": 2.5}, {"branch": 1, "at": "q = (1/15, 0, 0)", "equivalent_wavevectors": 6, "frequency_cm-1": 17, "speed_km_per_s": 3.4, "lifetime_ps": 32, "percent_of_heat": 2.1}, {"branch": 2, "at": "q = (0, 1/15, 1/3)", "equivalent_wavevectors": 6, "frequency_cm-1": 26, "speed_km_per_s": 3.8, "lifetime_ps": 29, "percent_of_heat": 1.9}, {"branch": 3, "at": "q = (1/15, 1/15, 1/3)", "equivalent_wavevectors": 12, "frequency_cm-1": 55, "speed_km_per_s": 5.4, "lifetime_ps": 6.2, "percent_of_heat": 1.3}, {"branch": 2, "at": "q = (1/15, 1/15, 0)", "equivalent_wavevectors": 6, "frequency_cm-1": 34, "speed_km_per_s": 3.8, "lifetime_ps": 22, "percent_of_heat": 1.3}, {"branch": 3, "at": "q = (0, 1/15, 1/3)", "equivalent_wavevectors": 6, "frequency_cm-1": 36, "speed_km_per_s": 5.3, "lifetime_ps": 9.6, "percent_of_heat": 1.2}], "heat_capacity_weighted_anharmonic_linewidth_percent_of_frequency": 4.1, "cubic_forces_at_classical_thermal_displacements_percent_of_harmonic": 25, "four_phonon_percent_of_heat_carrying_phonons_scattering": 10, "tunnelling_percent_of_conductivity": 12}, "structure": {"cell": {"a": 5.068, "c": 24.827}, "sites": [["Ca", "6c", 0, 0, 0.1251], ["Ca", "6c", 0, 0, 0.3751], ["Ge", "3a", 0, 0, 0], ["Si", "3b", 0, 0, 0.5]], "relaxed_in": "r²SCAN", "starting_structure": "a guess, made by putting other elements into another crystal's structure, and relaxing or resizing it with learned potentials"}, "ground_state": {"method": "r²SCAN", "program": "dft", "energy_above_hull_meV_per_atom": 0, "magnetic_order": "none"}, "notes_on_the_results": {"notes": ["The conductivity would be 11% higher without four-phonon scattering, and 1% lower in the relaxation-time approximation.", "Our own correction for the longest sound waves, which phono3py's mesh samples poorly, gives 7% of the conductivity.", "The grains' walls are taken to scatter every phonon. The conductivity in grains includes 0.30 W/(m K) of tunnelling, which was calculated again with the walls' scattering added to the modes' widths.", "Tunnelling isn't calculated again for the mean values without four-phonon scattering and with one isotope of each element, but is held at 0.31 W/(m K).", "By the fitted force constants, the lowest optical mode at Γ is 104 cm⁻¹, moving the atoms mostly perpendicular to c, with 46% of its kinetic energy on Ca (39% on Ca1), 38% on Ge and 16% on Si; and the lowest mode of the waves that double the cell, at q = (0, 0, 3/2), is 63 cm⁻¹, moving the atoms mostly perpendicular to c, with 56% of its kinetic energy on Ge and 44% on Ca (41% on Ca2). A mode can be low because its atoms are heavy, so these shares needn't show which atom is held most loosely.", "At 600 K its phonons are strongly damped. Heat then also shifts their frequencies, which is left out, and can change the value by a third or more.", "A separate calculation of its harmonic spectrum, by frozen waves, found no imaginary mode at its own wavevectors.", "The remaining notes are on the crystal's structure and ground state.", "At its size, the gap in r²SCAN is typically 20 to 40% too narrow, by our tests, and can be under half the real one."]}, "run_times": {"this_property": ["Drawing of randomly displaced supercells: 1 s on 4 vCPUs (AMD EPYC).", "r²SCAN single point, 126 runs: from 10 s (18 atoms, 2×2×2 k-mesh) to 31 s (24 atoms, 16 k-points) on 4 vCPUs (AMD EPYC), summing to 47 min.", "r²SCAN single point, 2 runs (30 atoms, 18 k-points): 16 to 19 s each on 16 vCPUs (AMD EPYC).", "r²SCAN DFPT permittivity and Born charges with their ground state (6 atoms, 242 k-points, 512-point k-mesh for the density and further k-points of its own for the field's response): 55 s on 16 vCPUs (Intel Xeon).", "phono3py and FourPhonon, phonon Boltzmann transport with three-phonon scattering and randomly sampled four-phonon processes, after a fit of force constants to given forces (6 atoms, 2,025 three-phonon q-points): 3.6 min on 16 vCPUs (AMD EPYC).", "Together these used 4.5 vCPU-hours."]}}